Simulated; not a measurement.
{"formula": "Y5Pb3", "space_group": "P6_3/mcm", "property": "Bader charges", "method": {"name": "r²SCAN, with Bader's analysis of the density", "program": "our DFT code", "known_error": "In our tests on over 100 crystals, our DFT code's and VASP's mean charges of an element differed by 0.01 e in the median, and by about 0.3 e at most, in perchlorates, where our DFT code's match a calculation with all the electrons."}, "notes": ["Sites are numbered by element in the order of the structure's list, and are given only where an element's atoms differ by 0.05 e or more.", "A Bader charge is not an oxidation state: in a salt it's usually smaller, and in an alloy it also counts how the atoms share the space.", "Our own script averages the atoms' charges, and gives any maximum of the density on a bond between two like atoms of a non-metal or metalloid to those atoms.", "Electrons between the atoms, as in an electride, count as an atom's unless the density has a maximum there.", "The values leave out spin–orbit coupling."], "caution": "The crystal's structure or ground state is in some doubt; see the notes after the results.", "structure": {"cell": {"a": 9.032, "c": 6.662}, "sites": [["Y", "4d", "1/3", "2/3", 0], ["Y", "6g", 0.239, 0, 0.25], ["Pb", "6g", 0.6066, 0, 0.25]], "relaxed_in": "r²SCAN", "starting_structure": "a calculated one from the Materials Project"}, "values": {"mean_charges_e": {"Y": 1.34, "Pb": -2.23}, "charges_of_unlike_sites_e": {"Y1": 1.45, "Y2": 1.27}, "mean_basin_volumes_Å3": {"Y": 20.9, "Pb": 43.6}}, "ground_state": {"method": "r²SCAN", "program": "our DFT code", "energy_above_hull_meV_per_atom": 0, "magnetic_order": "ferromagnetic", "kind_of_order_is_decided_in_this_method": false}, "notes_on_the_results": {"notes": ["The remaining notes are on the crystal's structure and ground state.", "The magnetic order is undecided, since the lowest states are too close to rank with confidence. DFT often gives a metal weak moments that the real one lacks, so this one's may not be real."]}, "run_times": {"this_property": ["Our DFT code, r²SCAN single point with Bader charges (16 atoms, 288 k-points, spin-polarised): 68 s on 16 vCPUs (AMD EPYC)."]}}